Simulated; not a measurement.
{"formula": "KTcCl3", "space_group": "C2/c", "property": "Bader charges", "method": {"name": "r²SCAN+rVV10, with Bader's analysis of the density", "program": "our DFT code", "known_error": "In our tests on over 100 crystals, our DFT code's and VASP's mean charges of an element differed by 0.01 e in the median, and by about 0.3 e at most, in perchlorates, where our DFT code's match a calculation with all the electrons."}, "notes": ["Sites are numbered by element in the order of the structure's list, and are given only where an element's atoms differ by 0.05 e or more.", "A Bader charge is not an oxidation state: in a salt it's usually smaller, and in an alloy it also counts how the atoms share the space.", "Our own script averages the atoms' charges, and gives any maximum of the density on a bond between two like atoms of a non-metal or metalloid to those atoms.", "The remaining notes are on the crystal's structure and ground state.", "The gap of a halide in r²SCAN+rVV10 is typically 25 to 35% too narrow, by our tests."], "structure": {"cell": {"a": 8.258, "b": 13.81, "c": 8.631, "beta": 93.27}, "sites": [["K", "8f", 0.0433, 0.1658, 0.4901], ["Tc", "8f", 0.0921, 0.4498, 0.1761], ["Cl", "8f", 0.053, 0.3916, 0.5578], ["Cl", "8f", 0.1837, 0.0169, 0.1711], ["Cl", "8f", 0.221, 0.2938, 0.2082]], "relaxed_in": "r²SCAN+rVV10", "starting_structure": "a calculated one from the Materials Project"}, "values": {"mean_charges_e": {"K": 0.87, "Tc": 1.04, "Cl": -0.64}, "charges_of_unlike_sites_e": {"Cl1": -0.57, "Cl2": -0.67, "Cl3": -0.67}, "mean_basin_volumes_Å3": {"K": 21.1, "Tc": 15.0, "Cl": 28.9}}, "ground_state": {"method": "r²SCAN+rVV10", "program": "our DFT code", "energy_above_hull_meV_per_atom": 57, "magnetic_order": "none"}, "notes_on_the_results": {"notes": ["The remaining notes are on the crystal's structure and ground state.", "The crystal's relaxation began in space group Cc with 20 atoms in the primitive cell, and ended within 0.03 Å of the higher symmetry of space group C2/c."]}, "run_times": {"this_property": ["Our DFT code, r²SCAN+rVV10 single point with Bader charges (20 atoms, 96 k-points): 32 s on 16 vCPUs (AMD EPYC)."]}}